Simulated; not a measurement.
{"formula": "CrRh2O6", "space_group": "P-31m", "property": "electric field gradients and quadrupole couplings", "method": {"name": "r²SCAN", "program": "dft", "known_error": "In our tests on 74 crystals, none a known magnet or with a U, 83 quadrupole couplings lay typically 10% from the measured ones, but small ones can be far off, and in four salts with nearly degenerate d orbitals Fe's Mössbauer splittings were mostly 1.6 to 3 times too large."}, "notes": ["The gradients are for atoms at rest. Vzz is the tensor's principal value of largest size. A coupling is the size of eQVzz/h, for the isotope's tabulated quadrupole moment Q (Stone, IAEA, INDC(NDS)-0833, 2021).", "The gradients are those of the magnetic state, whose order, uneven filling of the orbitals or slight distortion can give a site a gradient or an asymmetry that the structure's symmetry forbids. Where it makes a site's atoms differ, the largest is given. An NQR line leaves out the hyperfine field of that order, which would split it.", "The remaining notes are on the crystal's structure and ground state.", "Without a U, r²SCAN can turn an insulating oxide or halide with moments into a metal.", "r²SCAN can give a metal moments that are too large, or that the real one lacks, and can choose the wrong order."], "caution": "Some of these results are doubtful; see the notes after them.", "structure": {"cell": {"a": 4.951, "c": 4.192}, "sites": [["Cr", "1a", 0, 0, 0], ["Rh", "2d", "1/3", "2/3", 0.5], ["O", "6k", 0.3314, 0, 0.2442]], "relaxed_in": "r²SCAN", "starting_structure": "a calculated one from the Alexandria database"}, "values": {"sites": {"Cr": {"Vzz_1e21_V_per_m2": 3.15, "asymmetry": 0.0, "isotope": "53Cr", "quadrupole_coupling_size_MHz": 11.4, "highest_NQR_line_MHz": 5.71}, "Rh": {"Vzz_1e21_V_per_m2": 4.52, "asymmetry": 0.0}, "O": {"Vzz_1e21_V_per_m2": -6.67, "asymmetry": 0.33, "Vzz_axis": "at 73° to its shortest bond (to Cr)", "isotope": "17O", "quadrupole_coupling_size_MHz": 4.13, "highest_NQR_line_MHz": 1.21}}}, "ground_state": {"method": "r²SCAN", "program": "dft", "energy_above_hull_meV_per_atom": 125, "magnetic_order": "ferrimagnetic"}, "notes_on_the_results": {"notes": ["By Löwdin's projections, O's p orbital along the axis of Vzz holds 1.69 electrons, and the two across it 1.57 each on average. These counts move charge from anions to cations, so they compare only between sites with like neighbours, and to about 0.03 electron. In our tests an imbalance of under 0.2 electron followed the gradient poorly.", "At Cr and Rh, a coarser mesh of k-points may change the gradient by up to a quarter, or by 0.04 × 10²¹ V/m² where it is small.", "The remaining notes are on the crystal's structure and ground state.", "The crystal lies 125 meV per atom above another structure of this formula, one built by analogy with a form of Rh₂MoO₆, in space group P4_2/mnm.", "The ground state leaves out spin–orbit coupling, which is strong on Rh, and can change or remove the moments, and with them the order and any gap."]}, "run_times": {"this_property": ["r²SCAN single point with electric field gradients, 2 runs (9 atoms, spin-polarised): 27 s (2,535 k-points) and 59 s (5,780 k-points) on 16 vCPUs (Intel Xeon).", "r²SCAN single point (9 atoms, 1,200 k-points, spin-polarised): 30 s on 16 vCPUs (Intel Xeon).", "Together these used 31 vCPU-minutes."]}}